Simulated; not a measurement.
{"material": "amorphous Zn₄₂Ge₂₉W₂₀Ga₉ oxide", "nominal_atomic_percent": {"Ga": 3.29, "Ge": 10.6, "O": 63.44, "W": 7.31, "Zn": 15.36}, "how_its_cells_were_made": "The learned potential PET-MAD-S 1.6 cooled 6 melts of about 100 atoms (starting temperature 2900 to 3800 K) at 64 to 83 K/ps, with its pressure corrected to DFT's, to 45% of their starting temperature, and then to 300 K in a few ps. VASP, in r²SCAN+rVV10 without spin, then relaxed each glass's atoms and volume at 0 K. Springs kept the hot anions from pairing. So fast a quench leaves more disorder than a real glass has, and the composition may really crystallise or unmix.", "cell": "Number 1 of 6. One cell's values scatter about the glass's.", "atoms_in_the_cell": {"Ga": 4, "Ge": 10, "O": 62, "W": 7, "Zn": 15}, "structure": {"method": "A learned potential's quench, last relaxed in r²SCAN+rVV10 by our DFT code.", "cubic_cell_side_angstrom": 11.156, "positions_angstrom": {"Ga": [[1.24, 7.32, 2.95], [8.42, 4.78, 4.23], [7.05, 6.4, 1.66], [9.78, 7.94, 6.57]], "Ge": [[8.33, 6.15, 10.07], [0.51, 9.8, 4.66], [9.25, 1.87, 7.35], [4.07, 9.46, 7.7], [3.98, 7.15, 1.37], [1.47, 10.92, 7.67], [7.34, 5.94, 7.11], [4.56, 7.04, 6.13], [9.8, 10.41, 9.03], [0.11, 5.4, 5.47]], "O": [[2.92, 3.6, 2.72], [7.92, 3.09, 3.55], [0.02, 10.98, 3.36], [5.2, 6.09, 2.1], [3.77, 5.83, 5.21], [10.13, 6.23, 9.67], [5.9, 1.02, 4.37], [7.93, 6.11, 3.16], [1.9, 3.84, 10.58], [2.66, 6.41, 2.26], [6.57, 8.01, 0.77], [5.42, 8.98, 8.68], [5.82, 10.97, 0.23], [7.98, 7.46, 6.56], [5.42, 8.26, 5.19], [1.36, 4.3, 5.95], [11.12, 5.2, 1.33], [0.52, 6.73, 4.44], [7.42, 4.71, 5.85], [9.1, 6.96, 0.5], [7.23, 5.29, 0.09], [8.03, 5.13, 8.53], [5.62, 6.26, 7.33], [7.08, 2.2, 10.29], [1.91, 1.42, 7.39], [10.11, 9.11, 5.12], [0.36, 10.37, 8.85], [0.44, 2.37, 1.86], [8.49, 0.46, 3.79], [10.12, 4.4, 4.64], [4.48, 3.04, 6.71], [4.78, 1.07, 8.99], [3.98, 10.38, 4.18], [1.4, 10.13, 6.09], [7.1, 10.18, 6.02], [0.32, 7.92, 1.42], [1.43, 6.39, 10.52], [10.57, 6.31, 6.85], [10.35, 3.24, 7.32], [6.48, 9.82, 3.26], [2.81, 0.76, 2.09], [7.52, 7.59, 9.46], [9.21, 1.1, 1.12], [3.98, 6.81, 10.77], [10.14, 0.83, 6.25], [3.39, 7.99, 7.02], [8.94, 9.56, 2.04], [5.32, 3.76, 4.08], [2.9, 5.21, 8.31], [9.26, 9.37, 7.7], [4.62, 10.71, 6.59], [7.34, 10.76, 8.99], [9.93, 3.62, 10.31], [2.82, 10.23, 8.59], [5.87, 2.51, 1.62], [1.66, 8.99, 3.61], [1.53, 1.82, 4.51], [3.95, 8.87, 1.55], [9.55, 9.89, 10.62], [4.52, 4.28, 10.37], [7.56, 1.98, 7.17], [9.52, 1.03, 8.94]], "W": [[11.01, 6.58, 0.3], [2.99, 5.13, 10.05], [5.63, 10.1, 4.79], [1.93, 2.14, 2.82], [9.53, 11.14, 2.46], [6.25, 2.47, 3.35], [6.23, 0.64, 9.87]], "Zn": [[2.91, 10.1, 2.63], [3.98, 5.11, 3.41], [3.91, 1.32, 7.19], [7.22, 9.08, 7.75], [10.18, 4.59, 8.59], [8.84, 10.74, 5.59], [3.2, 4.38, 6.48], [0.67, 2.43, 6.19], [6.3, 3.18, 6.51], [8.3, 8.79, 0.22], [9.05, 2.02, 10.59], [5.66, 7.66, 10.06], [5.77, 9.61, 1.54], [0.22, 3.44, 0.31], [6.13, 3.68, 0.03]]}}, "density": {"method": "The volume that VASP's r²SCAN+rVV10 gave after the learned potential's quench.", "known_error": "It was 4% from the measured density (root mean square) in 45 oxide glasses and dense films.", "g_per_cm3": 5.1}, "thermal_conductivity": {"method": "Calculated by the harmonic theory of Allen and Feldman, in r²SCAN+rVV10 without spin, by our plane-wave PAW DFT code. That relaxed the cell's atoms again at its volume, to 0.003 eV/Å, and found its force constants by perturbation theory, at 500 eV and Γ. They were interpolated to 4×4×4 wavevectors, with the long-ranged forces of the Born charges. A mode's diffusivity sums its couplings to the others by the heat flux, and we gave that sum's delta function a Gaussian's standard deviation of 1 meV, which is four spacings of the lower half of the modes. The modes have Bose–Einstein statistics, and the structure is frozen at every temperature. Anharmonicity, the long free paths of sound waves, any electrons' heat and a film's interfaces are left out.", "known_error": "It usually reads low, and it failed its check on films. For about 55 bulk oxide glasses at room temperature, it gave a median 0.8 of the measured value, and 0.65 to 1.1 for eight in ten. About a quarter of those were measured as diffusivities, which we multiplied by our own heat capacities. For 19 oxide and nitride films the median was 0.8 too, but that range was 0.5 to 1.6, and it predicted the changes between one laboratory's films no better than assuming none. In–Zn and In–Ga–Zn oxides read 0.45 to 0.75, and no oxide of Hf or Zr could be checked. Other temperatures are nearly unchecked, and the cold values can be much lower still, as Si₃N₄'s was at 100 K.", "at_300_k_w_per_m_k": 0.569, "along_x_y_and_z_at_300_k_w_per_m_k": [0.633, 0.553, 0.522], "by_temperature_w_per_m_k": {"100 K": 0.372, "150 K": 0.458, "200 K": 0.509, "250 K": 0.544, "300 K": 0.569, "400 K": 0.603, "500 K": 0.622, "600 K": 0.634}}, "dielectric_response": {"method": "Perturbation theory in r²SCAN+rVV10 by our DFT code, on a shifted 2×2×2 mesh, with the ions' part from the harmonic modes at Γ. One soft mode can dominate that part in a cell.", "known_error": "These weren't themselves checked against measurements. In 356 oxide cells both constants were a median 2% above those of a method in VASP, whose static constant erred by about 25% against measured oxides. That one was 1.6 to 1.8 times too high for five of nine films with much La or Zr, and only 0.4 to 0.6 of the four highest measured constants, those of Nb₂O₅, SrTa₂O₆, LaLuO₃ and a bismuth borate.", "electronic_dielectric_constant": 3.31, "static_dielectric_constant": 9.48, "mean_born_charges_e": {"Ga": 2.92, "Ge": 3.36, "O": -1.8, "W": 4.6, "Zn": 2.26}}, "run_times": ["r²SCAN+rVV10 relaxation, perturbation theory with a field and Allen–Feldman sums in our DFT code (98 atoms): 590 s on 16 vCPUs (AMD EPYC)."]}